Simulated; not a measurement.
{"formula": "C8H8Cl4N4Pt", "space_group": "Cmce", "property": "Bader charges", "method": {"name": "r²SCAN+rVV10, with Bader's analysis of the density", "program": "our DFT code", "known_error": "In our tests on over 100 crystals, our DFT code's and VASP's mean charges of an element differed by 0.01 e in the median, and by about 0.3 e at most, in perchlorates, where our DFT code's match a calculation with all the electrons."}, "notes": ["Sites are numbered by element in the order of the structure's list, and are given only where an element's atoms differ by 0.05 e or more.", "A Bader charge is not an oxidation state: in a salt it's usually smaller, and in an alloy it also counts how the atoms share the space.", "Our own script averages the atoms' charges, and gives any maximum of the density on a bond between two like atoms of a non-metal or metalloid to those atoms.", "The values leave out spin–orbit coupling.", "The remaining notes are on the crystal's structure and ground state.", "In a crystal of molecules, the gap in r²SCAN+rVV10 was typically 35 to 45% narrower than by G₀W₀ in our tests."], "values": {"mean_charges_e": {"Pt": 1.19, "C": 0.55, "N": -1.25, "H": 0.14, "Cl": -0.44}, "charges_of_unlike_sites_e": {"C1": 0.5, "C2": 0.6, "C3": 0.49, "C4": 0.61, "H1": 0.15, "H2": 0.14, "H3": 0.11, "H4": 0.17}, "mean_basin_volumes_Å3": {"Pt": 13.6, "C": 9.5, "N": 14.1, "H": 5.3, "Cl": 28.5}}, "structure": {"cell": {"a": 7.085, "b": 14.364, "c": 11.893}, "sites": [["Pt", "4a", 0, 0, 0], ["C", "8f", 0, 0.0508, 0.7614], ["C", "8f", 0, 0.1085, 0.6679], ["C", "8f", 0, 0.1806, 0.8763], ["C", "8f", 0, 0.2358, 0.7803], ["N", "8f", 0, 0.0877, 0.8647], ["N", "8f", 0, 0.2009, 0.6767], ["H", "8f", 0, 0.0239, 0.2459], ["H", "8f", 0, 0.0781, 0.5846], ["H", "8f", 0, 0.189, 0.2884], ["H", "8f", 0, 0.2092, 0.9606], ["Cl", "16g", 0.2326, 0.091, 0.084]], "relaxed_in": "r²SCAN+rVV10", "starting_structure": "a measured one from the Crystallography Open Database"}, "ground_state": {"method": "r²SCAN+rVV10", "program": "our DFT code", "energy_above_hull_meV_per_atom": 268, "magnetic_order": "none"}, "run_times": {"this_property": ["Our DFT code, r²SCAN+rVV10 single point with Bader charges (50 atoms, 80 k-points): 30 s on 16 vCPUs (Intel Xeon)."]}}